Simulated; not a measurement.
{"material": "amorphous Sn₅₀Si₃₀W₂₀ oxide", "nominal_atomic_percent": {"O": 68.75, "Si": 9.38, "Sn": 15.62, "W": 6.25}, "how_its_cells_were_made": "The learned potential PET-MAD-S 1.6 cooled 6 melts of about 100 atoms (starting temperature 3500 to 4000 K) at 78 to 89 K/ps, with its pressure corrected to DFT's, to 45% of their starting temperature, and then to 300 K in a few ps. VASP, in r²SCAN+rVV10 without spin, then relaxed each glass's atoms and volume at 0 K. Springs kept the hot anions from pairing. So fast a quench leaves more disorder than a real glass has, and the composition may really crystallise or unmix.", "cell": "Number 6 of 6. One cell's values scatter about the glass's.", "atoms_in_the_cell": {"O": 69, "Si": 9, "Sn": 15, "W": 7}, "structure": {"method": "A learned potential's quench, last relaxed in r²SCAN+rVV10 by our DFT code.", "cubic_cell_side_angstrom": 11.744, "positions_angstrom": {"O": [[1.05, 3.18, 2.51], [1.09, 0.97, 7.51], [6.04, 3.81, 6.89], [11.19, 8.07, 2.02], [1.73, 4.04, 5.42], [3.75, 11.5, 8.06], [4.36, 5.08, 5.32], [8.19, 1.12, 2.99], [9.51, 5.71, 7.35], [4.78, 9.39, 1.42], [8.12, 10.3, 1.9], [9.64, 3.89, 9.43], [8.73, 3.91, 5.6], [10.77, 2.8, 0.48], [10.83, 1.4, 2.87], [5.23, 6.21, 7.59], [1.05, 6.79, 3.91], [2.04, 0.76, 2.22], [9.31, 9.27, 11.32], [7.76, 10.69, 7.26], [8.58, 11.64, 9.72], [3.13, 9.3, 6.45], [5.71, 2.57, 0.38], [6.49, 2.05, 4.93], [3.45, 2.63, 3.27], [9.88, 6.57, 4.26], [2.18, 7.57, 1.64], [6.7, 7.58, 0.58], [8.21, 8.26, 6.08], [6.65, 3.2, 2.62], [7.16, 4.77, 9.37], [9.69, 10.66, 4.49], [5.43, 0.04, 2.75], [0.77, 1.63, 4.97], [3.82, 1.37, 10.19], [11.31, 5.19, 2.09], [3.52, 7.81, 4.3], [7.13, 0.32, 0.24], [6.0, 1.15, 7.27], [2.25, 9.88, 3.32], [9.43, 3.72, 2.9], [11.25, 3.04, 6.93], [8.27, 3.95, 11.66], [6.78, 8.17, 3.23], [6.04, 0.1, 9.45], [3.46, 7.88, 10.74], [4.05, 2.49, 5.93], [0.49, 10.59, 5.56], [6.93, 9.73, 10.96], [2.81, 2.92, 0.65], [5.18, 5.04, 11.56], [8.42, 1.86, 7.88], [2.89, 11.48, 5.14], [8.53, 8.59, 8.7], [10.47, 0.63, 6.31], [6.74, 5.88, 5.34], [1.16, 9.87, 11.68], [4.02, 4.23, 9.37], [8.96, 6.27, 10.65], [5.24, 9.92, 4.56], [11.64, 10.71, 2.65], [4.07, 10.46, 10.43], [7.29, 5.7, 2.28], [4.84, 6.67, 2.2], [9.82, 11.68, 0.63], [6.04, 7.52, 9.89], [2.89, 5.06, 3.2], [1.35, 9.82, 8.62], [10.16, 9.79, 6.97]], "Si": [[0.05, 1.61, 6.44], [5.63, 5.3, 6.36], [2.37, 2.33, 2.05], [8.67, 9.22, 7.28], [10.6, 10.83, 5.81], [6.5, 7.08, 2.1], [5.67, 2.36, 6.26], [8.54, 4.74, 10.26], [4.39, 0.06, 9.49]], "Sn": [[6.47, 1.34, 1.81], [2.34, 9.38, 10.2], [8.0, 7.95, 10.49], [6.25, 9.99, 2.63], [5.18, 8.77, 11.34], [8.57, 6.34, 5.8], [1.03, 9.33, 1.76], [1.19, 0.05, 3.87], [2.03, 11.04, 7.2], [5.4, 5.65, 9.51], [6.69, 4.35, 0.94], [4.15, 3.14, 10.99], [9.65, 11.45, 2.67], [9.52, 3.71, 7.49], [8.05, 2.88, 4.06]], "W": [[7.44, 0.43, 8.27], [3.18, 6.77, 2.89], [3.25, 3.71, 4.78], [11.25, 6.63, 3.1], [3.51, 9.73, 4.79], [8.47, 10.92, 11.46], [10.97, 3.06, 2.13]]}}, "density": {"method": "The volume that VASP's r²SCAN+rVV10 gave after the learned potential's quench.", "known_error": "It was 4% from the measured density (root mean square) in 45 oxide glasses and dense films.", "g_per_cm3": 4.54}, "thermal_conductivity": {"method": "Calculated by the harmonic theory of Allen and Feldman, in r²SCAN+rVV10 without spin, by our plane-wave PAW DFT code. That relaxed the cell's atoms again at its volume, to 0.003 eV/Å, and found its force constants by perturbation theory, at 500 eV and Γ. They were interpolated to 4×4×4 wavevectors, with the long-ranged forces of the Born charges. A mode's diffusivity sums its couplings to the others by the heat flux, and we gave that sum's delta function a Gaussian's standard deviation of 1.2 meV, which is four spacings of the lower half of the modes. The modes have Bose–Einstein statistics, and the structure is frozen at every temperature. Anharmonicity, the long free paths of sound waves, any electrons' heat and a film's interfaces are left out.", "known_error": "It usually reads low, and it failed its check on films. For about 55 bulk oxide glasses at room temperature, it gave a median 0.8 of the measured value, and 0.65 to 1.1 for eight in ten. About a quarter of those were measured as diffusivities, which we multiplied by our own heat capacities. For 19 oxide and nitride films the median was 0.8 too, but that range was 0.5 to 1.6, and it predicted the changes between one laboratory's films no better than assuming none. In–Zn and In–Ga–Zn oxides read 0.45 to 0.75, and no oxide of Hf or Zr could be checked. Other temperatures are nearly unchecked, and the cold values can be much lower still, as Si₃N₄'s was at 100 K.", "cautions": ["Some of these results are doubtful; see the notes after them."], "at_300_k_w_per_m_k": 0.451, "along_x_y_and_z_at_300_k_w_per_m_k": [0.414, 0.487, 0.453], "by_temperature_w_per_m_k": {"100 K": 0.293, "150 K": 0.359, "200 K": 0.4, "250 K": 0.429, "300 K": 0.451, "400 K": 0.481, "500 K": 0.5, "600 K": 0.512}, "notes_on_the_results": {"cautions": ["In this cell, some interpolated modes away from Γ are imaginary, and are left out."]}}, "dielectric_response": {"method": "Perturbation theory in r²SCAN+rVV10 by our DFT code, on a shifted 2×2×2 mesh, with the ions' part from the harmonic modes at Γ. One soft mode can dominate that part in a cell.", "known_error": "These weren't themselves checked against measurements. In 356 oxide cells both constants were a median 2% above those of a method in VASP, whose static constant erred by about 25% against measured oxides. That one was 1.6 to 1.8 times too high for five of nine films with much La or Zr, and only 0.4 to 0.6 of the four highest measured constants, those of Nb₂O₅, SrTa₂O₆, LaLuO₃ and a bismuth borate.", "electronic_dielectric_constant": 3.01, "static_dielectric_constant": 8.19, "mean_born_charges_e": {"O": -1.77, "Si": 3.43, "Sn": 3.77, "W": 4.98}}, "run_times": ["r²SCAN+rVV10 relaxation, perturbation theory with a field and Allen–Feldman sums in our DFT code (100 atoms): 648 s on 16 vCPUs (AMD EPYC)."]}